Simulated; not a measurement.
{"formula": "La4Sb3N2", "space_group": "C2/m", "property": "Bader charges", "method": {"name": "r²SCAN+rVV10, with Bader's analysis of the density", "program": "our DFT code", "known_error": "In our tests on over 100 crystals, our DFT code's and VASP's mean charges of an element differed by 0.01 e in the median, and by about 0.3 e at most, in perchlorates, where our DFT code's match a calculation with all the electrons."}, "notes": ["Sites are numbered by element in the order of the structure's list, and are given only where an element's atoms differ by 0.05 e or more.", "A Bader charge is not an oxidation state: in a salt it's usually smaller, and in an alloy it also counts how the atoms share the space.", "Our own script averages the atoms' charges, and gives any maximum of the density on a bond between two like atoms of a non-metal or metalloid to those atoms.", "Electrons between the atoms, as in an electride, count as an atom's unless the density has a maximum there.", "The values leave out spin–orbit coupling."], "structure": {"cell": {"a": 14.603, "b": 4.323, "c": 10.299, "beta": 125.38}, "sites": [["La", "4i", 0.1221, 0, 0.3941], ["La", "4i", 0.305, 0, 0.8471], ["Sb", "2a", 0, 0, 0], ["Sb", "4i", 0.4136, 0, 0.3384], ["N", "4i", 0.3039, 0, 0.638]], "relaxed_in": "r²SCAN+rVV10", "starting_structure": "a calculated one from the Alexandria database"}, "values": {"mean_charges_e": {"La": 1.68, "Sb": -1.14, "N": -1.64}, "charges_of_unlike_sites_e": {"La1": 1.8, "La2": 1.55, "Sb1": -1.5, "Sb2": -0.96}, "mean_basin_volumes_Å3": {"La": 24.6, "Sb": 44.6, "N": 16.5}}, "ground_state": {"method": "r²SCAN+rVV10", "program": "our DFT code", "energy_above_hull_meV_per_atom": 88, "magnetic_order": "none"}, "run_times": {"this_property": ["Our DFT code, r²SCAN+rVV10 single point with Bader charges (9 atoms, 375 k-points): 18 s on 16 vCPUs (AMD EPYC)."]}}